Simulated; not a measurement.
{"formula": "BiZnO2F", "space_group": "P4mm", "property": "Bader charges", "method": {"name": "r²SCAN, with Bader's analysis of the density", "program": "our DFT code", "known_error": "In our tests on over 100 crystals, our DFT code's and VASP's mean charges of an element differed by 0.01 e in the median, and by about 0.3 e at most, in perchlorates, where our DFT code's match a calculation with all the electrons."}, "notes": ["A Bader charge is not an oxidation state: in a salt it's usually smaller, and in an alloy it also counts how the atoms share the space.", "Our own script averages the atoms' charges, and gives any maximum of the density on a bond between two like atoms of a non-metal or metalloid to those atoms.", "The values leave out spin–orbit coupling.", "The remaining notes are on the crystal's structure and ground state.", "The gap of an oxide of Zn, Cd, In or tetravalent Sn in r²SCAN is often half the real one.", "With spin–orbit coupling a gap in r²SCAN is usually too narrow, so it needn't be nearer the real one than the gap without."], "values": {"mean_charges_e": {"Bi": 1.94, "Zn": 1.38, "O": -1.25, "F": -0.82}, "mean_basin_volumes_Å3": {"Bi": 21.1, "Zn": 10.0, "O": 13.2, "F": 14.9}}, "structure": {"cell": {"a": 3.823, "c": 4.951}, "sites": [["Bi", "1a", 0, 0, 0], ["Zn", "1b", 0.5, 0.5, 0.3766], ["O", "2c", 0.5, 0, 0.2331], ["F", "1b", 0.5, 0.5, 0.7693]], "relaxed_in": "r²SCAN", "starting_structure": "a calculated one from the Open Quantum Materials Database"}, "ground_state": {"method": "r²SCAN", "program": "our DFT code", "energy_above_hull_meV_per_atom": 27, "magnetic_order": "none"}, "run_times": {"this_property": ["Our DFT code, r²SCAN single point with Bader charges (5 atoms, 490 k-points): 6 s on 4 vCPUs (AMD EPYC)."]}}